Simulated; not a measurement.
{"formula": "Ba2Sr6MnTi7O24", "space_group": "Cmm2", "property": "refractive index and optical absorption", "method": {"name": "r²SCAN+U by independent particles, moved to HSE06's gap, without excitons, local fields, phonons or spin–orbit coupling", "program": "dft", "known_error": "We have no test on magnets, and in our tests on 54 other crystals with direct gaps over 1.2 eV, it missed the refractive index measured below the gap by 3% on average."}, "notes": ["In a magnet one shift for all transitions is crude, and those within an ion's own shell, which colour many such crystals, are missing.", "The onsets share the error of HSE06's gap. In our tests on 44 magnetic insulators of 3d metals, HSE06 missed the measured gap, mostly an edge of absorption, by 0.7 eV on average, and was usually too wide.", "The remaining notes are on the crystal's structure and ground state.", "In our tests on oxides, the gap in r²SCAN with a U missed measured ones by 0.5 eV on average, and was about as often too wide as too narrow.", "r²SCAN+U can choose the wrong magnetic order, or give one to a crystal that really has none."], "values": {"refractive_index_at_long_wavelengths": 2.25, "electronic_permittivity": 5.04, "refractive_index_at_589_nm": 2.34, "birefringence_at_long_wavelengths": 0.003, "birefringence_at_589_nm": 0.005, "abbe_number": 17, "onset_of_direct_absorption_at_1_per_μm_eV": 3.52, "onset_above_band_gap_eV": 0.36, "onset_of_direct_absorption_at_10_per_μm_eV": 3.93, "direct_absorption_at_589_nm_per_μm": 0, "efficiency_of_an_ideal_solar_cell_0.5_μm_thick_by_direct_absorption_percent": 1.1}, "structure": {"cell": {"a": 11.084, "b": 11.087, "c": 7.844}, "sites": [["Ba", "4d", 0.2485, 0, -0.0021], ["Sr", "4d", 0.2488, 0, 0.4942], ["Sr", "4e", 0, 0.2475, -0.0024], ["Sr", "4e", 0, 0.249, 0.4945], ["Mn", "2a", 0, 0, 0.2481], ["Ti", "2a", 0, 0, 0.74], ["Ti", "2b", 0, 0.5, 0.2467], ["Ti", "2b", 0, 0.5, 0.7422], ["Ti", "4c", 0.25, 0.25, 0.2477], ["Ti", "4c", 0.25, 0.25, 0.7426], ["O", "2a", 0, 0, 0.0044], ["O", "2a", 0, 0, 0.4949], ["O", "2b", 0, 0.5, 0.4988], ["O", "2b", 0, 0.5, 1.0003], ["O", "4c", 0.25, 0.25, 0.4982], ["O", "4c", 0.25, 0.25, 1], ["O", "8f", 0.1218, 0.1241, 0.2532], ["O", "8f", 0.1237, 0.1257, 0.7441], ["O", "8f", 0.1244, 0.3738, 0.2534], ["O", "8f", 0.1242, 0.3738, 0.7448]], "relaxed_in": "r²SCAN+U (U = 1.7 eV on Mn and 1.4 eV on Ti)", "starting_structure": "a calculated one from the Materials Project"}, "ground_state": {"method": "r²SCAN+U", "program": "dft", "energy_above_hull_meV_per_atom": 14, "magnetic_order": "antiferromagnetic"}, "notes_on_the_results": {"notes": ["Every transition is moved up by 1.11 eV, which makes the least direct gap 3.16 eV, as in HSE06. That is also its band gap. The calculated cell, of 80 atoms, is nearly 16 copies of a smaller one, whose bands it folds together, so the least direct gap here may be an indirect gap of that smaller cell.", "The transition across r²SCAN+U's least direct gap is forbidden or nearly so: its Kane energy 2|p|²/m is under 0.01 eV. The first transition at that point whose mean Kane energy is 1 eV or more lies 0.74 eV higher.", "Direct absorption that is under 1 per μm, but can still matter in a thick piece, begins at the least direct gap of 3.16 eV.", "The polarisations' onsets lie close together: their spread, from where one reaches 1 per μm to where all do, is 0.06 eV.", "Up to 10 eV, the mean ε₂, smoothed by 0.1 eV, has a peak of 8.4 at 5.8 eV.", "Sunlight (AM1.5G) offers 1.2 mA/cm² above the band gap of 3.16 eV, of which a film 500 nm thick on a mirror, with no reflection at its front, absorbs 0.4. With only the radiative loss of a perfect absorber with that gap, a film's efficiency would be 1.1%."]}, "run_times": {"this_property": ["HSE06 single point with band energies (80 atoms, 2×2×2 k-mesh, bands at 1 k-point, spin-polarised): 95 s on 32 vCPUs (AMD EPYC).", "r²SCAN+U single point with independent-particle optics (80 atoms, 48 k-points, 699 bands, k·p interpolation between the k-points, spin-polarised): 14 min on 16 vCPUs (AMD EPYC).", "r²SCAN+U single point with independent-particle optics (80 atoms, 48 k-points, 1 k-point for the optics, 268 empty bands, spin-polarised): 12 min on 16 vCPUs (AMD EPYC).", "Together these used 7.7 vCPU-hours."]}}